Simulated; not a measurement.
{"material": "AlN with Gd on 8.33% of the cation sites, as a (0001) film at 0% biaxial strain", "series": ["AlN with 4 X on cation sites, in a cell of 48 formula units, as a film at 0% strain: the element X changes", "AlN with n Gd on cation sites, in a cell of 48 formula units, as a film at 0% strain: the number n changes", "AlN with 4 Gd on cation sites, in a cell of 48 formula units, as a film: the strain changes"], "method": "Plane-wave PAW DFT in our DFT code, with static nuclei, in a neutral periodic cell of 48 formula units, Al44Gd4N48. Structures were searched with the learned potential PET-MAD, which also proposed the steps, and relaxed on r²SCAN+rVV10's forces at the k-point (¼, ¼, ¼). Values in r²SCAN, PBEsol and LDA are each relaxed again in that functional, on its own lattice, and HSE06's are single points on the r²SCAN+rVV10 structures. Energies, gaps and charges are taken on four k-points that include Γ, after a search for lower electronic states, which also tries spin in the main method, and in the others if the gap is narrow. A gap is between the last filled and the first empty level there, a defect's included. The smooth cutoff is centred at 570 eV, or 510 eV in HSE06. The film is a bulk cell with no surfaces, whose plane is held at this strain from the same composition's stress-free wurtzite phase (positive is tensile). Its height is free. The cations are in one fixed quasi-random arrangement. The 4f shell of Gd is held in the core. Coordinations are Hoppe's effective ones, with their weighted bond lengths. The layered structure is the wurtzite's own cell, relaxed with each column's mean buckling held at zero, so it needn't be a minimum. Two cells' levels are lined up by the mean electrostatic potential at their N atoms. There is no vibrational, surface or interface energy.", "known_errors": ["The checks against measurements give mean differences, for r²SCAN+rVV10 unless another method is named. Our marks were set beforehand. A value's is in brackets, and changes between compositions or stresses have to be within 50% of their size, with 80% going the right way.", "The lattice constant a, against AlScN and GaScN films: 0.8% off on 13 values (mark 1%); the changes are 31% off; 9 of 9 go the right way. This met our marks.", "The ratio c/a, against AlScN, AlBN, GaScN and ZnMgO films: 0.9% off on 20 values (mark 1.5%); the changes are 33% off; 12 of 12 go the right way. This met our marks.", "The HSE06 gap, against AlScN, AlBN, AlYN and ZnMgO films: 12% off on 13 values (mark 10%); the changes are 39% off; 7 of 8 go the right way. This missed our marks.", "The dopant's share past which rock salt is lower than wurtzite, against where it first appears in films: 33% off on 4 values (mark 25%). This missed our marks. It's 49% against 35 to 40% in AlScN, 37% against 58% in ZnMgO, and 19% against 30% in AlCrN.", "Other dopants weren't checked, nor the effects of vacancies or strain.", "VASP's r²SCAN+rVV10 differs by 1% on 7 energies (of 339 meV per formula unit on average).", "In undoped crystals, on 33 energies (of 350 meV per formula unit on average), the differences from the RPA are 3% for r²SCAN+rVV10, 5% for r²SCAN, 9% for PBEsol, 6% for LDA and 4% for HSE06.", "A doped cell's stress-free phases are searched twice, the second time harder. So a lower form may remain.", "Another quasi-random arrangement of the dopants changed 36 energies between phases by 5% on average, and 27 meV per formula unit at most."], "energy_over_the_wurtzite_phase_meV_per_formula_unit": {"layered hexagonal (held flat)": {"r²SCAN+rVV10": 424.8, "r²SCAN": 428.3, "PBEsol": 383.7, "LDA": 393.0, "HSE06": 420.5, "methods_agree_on_the_sign": "yes"}}, "lowest_of_these": {"r²SCAN+rVV10": "wurtzite", "r²SCAN": "wurtzite", "PBEsol": "wurtzite", "LDA": "wurtzite", "HSE06": "wurtzite"}, "changes": {"from": "AlN with Gd on 8.33% of the cation sites, stress-free", "the layered hexagonal (held flat) phase's energy over the wurtzite phase's, in meV per formula unit": {"r²SCAN+rVV10": 190.3, "r²SCAN": 184.5, "PBEsol": 191.3, "LDA": 201.5, "HSE06": 189.7, "methods_agree_on_the_sign": "yes"}, "the wurtzite phase's gap, in eV": {"r²SCAN+rVV10": 0.0, "r²SCAN": 0.01, "PBEsol": 0.0, "LDA": 0.0, "HSE06": 0.0, "methods_agree_on_the_sign": "too close to tell"}, "the wurtzite phase's last filled and first empty levels, in eV": {"HSE06": [0.0, 0.0]}}, "phases": {"wurtzite": {"search": "PET-MAD relaxed 17 starts, of which 17 kept this phase, and r²SCAN+rVV10 refined 1.", "r²SCAN+rVV10": {"a_A": 3.169, "c_A": 5.035, "c_over_a": 1.589, "mean_u": 0.3839, "least_and_most_buckling_of_a_column_A": [0.4, 0.65], "volume_per_cation_site_A3": 21.89, "by_element": {"Al": {"coordination": 4.0, "bond_A": 1.9, "bader_charge_e": 2.49}, "Gd": {"coordination": 4.1, "bond_A": 2.219, "bader_charge_e": 1.87}, "N": {"coordination": 3.8, "bond_A": 1.907, "bader_charge_e": -2.44}}, "mean_stress_in_the_plane_GPa": 0.0}, "r²SCAN": {"a_A": 3.173, "c_A": 5.043}, "PBEsol": {"a_A": 3.176, "c_A": 5.039}, "LDA": {"a_A": 3.151, "c_A": 4.999}, "gap_eV": {"r²SCAN+rVV10": 4.07, "r²SCAN": 4.09, "PBEsol": 3.39, "LDA": 3.61, "HSE06": 4.82}}, "layered hexagonal (held flat)": {"r²SCAN+rVV10": {"a_A": 3.169, "c_A": 4.56, "c_over_a": 1.439, "mean_u": 0.5, "least_and_most_buckling_of_a_column_A": [0.0, 0.0], "volume_per_cation_site_A3": 19.83, "by_element": {"Al": {"coordination": 3.5, "bond_A": 1.829, "bader_charge_e": 2.52}, "Gd": {"coordination": 4.3, "bond_A": 2.171, "bader_charge_e": 1.83}, "N": {"coordination": 3.3, "bond_A": 1.832, "bader_charge_e": -2.46}}, "mean_stress_in_the_plane_GPa": -29.6}, "r²SCAN": {"a_A": 3.173, "c_A": 4.585}, "PBEsol": {"a_A": 3.176, "c_A": 4.541}, "LDA": {"a_A": 3.151, "c_A": 4.489}, "gap_eV": {"r²SCAN+rVV10": 2.9, "r²SCAN": 2.96, "PBEsol": 2.42, "LDA": 2.36, "HSE06": 3.6}, "last_filled_and_first_empty_levels'_shifts_from_the_wurtzite_phase_eV": {"HSE06": [1.16, -0.07]}}}, "r²SCAN+rVV10_structure_of_the_wurtzite_phase": {"cell_A": [[9.506, 0.0, 0.0], [0.0, 10.977, 0.0], [0.0, 0.0, 10.071]], "fractional_positions": {"Al": "0.9984 0.0028 0.0002; 0.1645 0.2507 0.9989; 0.0016 0.1670 0.2504; 0.1560 0.4147 0.2455; 0.9929 0.9991 0.5004; 0.1586 0.2524 0.4994; 0.9995 0.1670 0.7492; 0.1606 0.4186 0.7558; 0.9976 0.5011 0.9999; 0.1636 0.7496 0.0011; 0.0034 0.6679 0.2500; 0.1581 0.9160 0.2442; 0.9920 0.4977 0.5013; 0.1576 0.7549 0.5000; 0.0013 0.6652 0.7500; 0.1610 0.9158 0.7584; 0.3319 0.0004 0.0018; 0.5009 0.2459 0.0080; 0.3290 0.1735 0.2457; 0.5086 0.4065 0.2469; 0.5080 0.2436 0.4926; 0.3303 0.1595 0.7555; 0.3303 0.5026 0.0111; 0.4951 0.7532 0.9935; 0.3276 0.6811 0.2473; 0.5020 0.9210 0.2428; 0.5068 0.7546 0.5088; 0.3258 0.6725 0.7545; 0.5012 0.9171 0.7577; 0.6693 0.0008 0.9990; 0.8341 0.2489 0.9996; 0.6714 0.1627 0.2494; 0.8373 0.4096 0.2512; 0.6761 0.9958 0.4989; 0.8335 0.2480 0.4991; 0.6685 0.1573 0.7475; 0.8398 0.4151 0.7518; 0.6704 0.4955 0.0031; 0.8402 0.7541 0.9956; 0.8402 0.9215 0.2492; 0.6802 0.4979 0.5057; 0.8365 0.7506 0.5082; 0.6728 0.6700 0.7514; 0.8364 0.9174 0.7511", "Gd": "0.3339 0.9996 0.4922; 0.4994 0.4090 0.7502; 0.3298 0.5032 0.4792; 0.6659 0.6708 0.2469", "N": "0.0001 0.0063 0.1877; 0.1632 0.2516 0.1860; 0.9981 0.1630 0.4419; 0.1349 0.4066 0.4297; 0.0003 0.0017 0.6916; 0.1677 0.2508 0.6928; 0.9998 0.1675 0.9384; 0.1654 0.4177 0.9471; 0.9955 0.5026 0.1883; 0.1625 0.7506 0.1879; 0.9976 0.6627 0.4424; 0.1379 0.9096 0.4297; 0.9997 0.4991 0.6918; 0.1620 0.7545 0.6914; 0.0011 0.6653 0.9383; 0.1634 0.9165 0.9480; 0.3294 0.0041 0.1988; 0.5025 0.2416 0.1939; 0.3298 0.1953 0.4301; 0.5306 0.4056 0.4405; 0.3289 0.9936 0.7156; 0.4982 0.2167 0.6782; 0.3329 0.1685 0.9454; 0.4964 0.4156 0.9705; 0.3327 0.5030 0.2087; 0.4764 0.7650 0.1756; 0.3340 0.7023 0.4348; 0.5298 0.9066 0.4285; 0.3103 0.5125 0.7001; 0.4988 0.7508 0.7000; 0.3296 0.6671 0.9437; 0.5017 0.9205 0.9446; 0.6713 0.9994 0.1871; 0.8366 0.2459 0.1902; 0.6729 0.1594 0.4384; 0.8348 0.4126 0.4406; 0.6695 0.9931 0.6905; 0.8315 0.2486 0.6904; 0.6665 0.1674 0.9391; 0.8350 0.4141 0.9403; 0.6731 0.4779 0.1866; 0.8585 0.7641 0.1813; 0.6694 0.6647 0.4688; 0.8354 0.9129 0.4405; 0.6901 0.5087 0.6924; 0.8389 0.7533 0.6971; 0.6680 0.6668 0.9485; 0.8346 0.9197 0.9387"}}, "run_times": ["one phase's search with PET-MAD, and its r²SCAN+rVV10 relaxations in our DFT code (96 atoms): 149 s on 4 vCPUs (AMD EPYC).", "one phase's search with PET-MAD, and its r²SCAN+rVV10 relaxations in our DFT code (96 atoms): 120 s on 8 vCPUs (AMD EPYC).", "one phase's r²SCAN+rVV10 relaxations in our DFT code as a clamped film, with starts and steps from PET-MAD (96 atoms): 140 s on 8 vCPUs (AMD EPYC).", "one route's r²SCAN+rVV10 relaxations and elastic bands in our DFT code, with starts and steps from PET-MAD (96 atoms): 1,795 s on 8 vCPUs (Intel Xeon).", "r²SCAN+rVV10 single points in our DFT code, with a search for lower electronic states and Bader charges (96 atoms): 1,951 s on 8 vCPUs (Intel Xeon).", "the phases, bands and saddle relaxed again in r²SCAN, in our DFT code, with steps from PET-MAD (96 atoms): 405 s on 8 vCPUs (AMD EPYC).", "r²SCAN single points in our DFT code, with a search for lower electronic states (96 atoms): 389 s on 8 vCPUs (Intel Xeon).", "the phases, bands and saddle relaxed again in PBEsol, in our DFT code, with steps from PET-MAD (96 atoms): 402 s on 8 vCPUs (Intel Xeon).", "PBEsol single points in our DFT code, with a search for lower electronic states (96 atoms): 84 s on 8 vCPUs (AMD EPYC).", "the phases, bands and saddle relaxed again in LDA, in our DFT code, with steps from PET-MAD (96 atoms): 746 s on 8 vCPUs (Intel Xeon).", "LDA single points in our DFT code, with a search for lower electronic states (96 atoms): 268 s on 8 vCPUs (Intel Xeon).", "HSE06 single points in our DFT code, with a search for lower electronic states (96 atoms): 23 s on one H100."]}